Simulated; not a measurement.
{"formula": "RbC3O3", "space_group": "C2/m", "property": "band gap", "method": {"name": "HSE06, without phonons or spin–orbit coupling, but for the values that name the coupling", "program": "dft", "known_error": "In our tests on 150 semiconductors to which it gave 1 to 4 eV, HSE06 missed the measured gap by 0.3 eV on average, and was up to about 1 eV too narrow in ionic ones."}, "notes": ["Coordinates of k are in the reciprocal axes of the conventional cell."], "structure": {"cell": {"a": 12.476, "b": 8.4, "c": 3.765, "beta": 97.91}, "sites": [["Rb", "4i", 0.1621, 0, 0.5859], ["C", "4g", 0, 0.3232, 0], ["C", "8j", 0.0891, 0.4119, 0.8689], ["O", "4g", 0, 0.1754, 0], ["O", "8j", 0.1643, 0.3395, 0.7573]], "relaxed_in": "r²SCAN", "starting_structure": "a measured one from the Crystallography Open Database"}, "values": {"band_gap_eV": 1.55, "gap_type": "direct", "valence_top_at": "Γ", "conduction_bottom_at": "Γ", "least_direct_gap_eV": 1.55, "band_gap_with_spin_orbit_eV": 1.55}, "ground_state": {"method": "r²SCAN", "program": "dft", "energy_above_hull_meV_per_atom": 264, "band_gap_eV": 1.15, "magnetic_order": "none"}, "notes_on_the_results": {"notes": ["The valence bands are as high at a point near k = (0, 0.25, 0), to within 0.01 eV.", "Spin–orbit coupling doesn't change the gap in r²SCAN on this structure, and so is taken not to change HSE06's."]}, "run_times": {"this_property": ["HSE06 single point with band energies (14 atoms, 105 k-points, bands at 10 k-points): 27 s on 16 vCPUs (AMD EPYC).", "r²SCAN+SOC single point with band energies (14 atoms, 45 k-points, with a search for the band edges over many further k-points): 9 s on 16 vCPUs (AMD EPYC).", "Together these used 9.6 vCPU-minutes.", "Of these, the runs added for a study of the band edges with spin–orbit coupling (methods run: r²SCAN+SOC) used 2.4 vCPU-minutes.", "A calculation may also rest on runs that weren't added for it."]}}